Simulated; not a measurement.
{"formula": "CaY3Ru", "space_group": "C2/m", "property": "Mössbauer parameters", "of": {"nucleus": "99Ru"}, "method": {"name": "r²SCAN", "program": "dft", "known_error": "In our tests its isomer shifts missed 11 measured ones by 0.06 mm/s on average, of a range of 1.9."}, "notes": ["The parameters are for atoms at rest. Velocities are for the γ ray of 89.4 keV. The coupling is eQVzz, for the excited level's tabulated quadrupole moment Q of +231 mb (Stone, IAEA, INDC(NDS)-0833, 2021).", "The hyperfine field rests on the calculated magnetic order, leaves out its orbital and dipolar parts, which can be as large, and isn't given as a value. In our tests on two oxides, with parallel spins, it was 0.9 and 2.9 times the measured one.", "The isomer shift is against Ru metal, from the density at the nucleus by a straight line that is fitted to the measured shifts of 11 sites. Four of those are complex ions, which we calculated in salts of our own choice. We haven't compared this nucleus's calculated couplings with measured ones.", "The gradients are those of the magnetic state, whose order, uneven filling of the orbitals or slight distortion can give a site a gradient or an asymmetry that the structure's symmetry forbids.", "Where the asymmetry is near 1, the signs and Vzz's axis say little."], "caution": "The crystal's structure or ground state is in some doubt; see the notes after the results.", "structure": {"cell": {"a": 18.846, "b": 3.895, "c": 8.359, "beta": 98.21}, "sites": [["Ca", "4i", 0.0118, 0, 0.2087], ["Y", "4i", 0.2108, 0, 0.3361], ["Y", "4i", 0.3322, 0, 0.0308], ["Y", "4i", 0.4005, 0, 0.4348], ["Ru", "4i", 0.1932, 0, 0.7263]], "relaxed_in": "r²SCAN", "starting_structure": "a calculated one from the Alexandria database"}, "values": {"sites": {"Ru": {"isomer_shift_mm_per_s": 0.22, "quadrupole_coupling_mm_per_s": 0.49, "Vzz_1e21_V_per_m2": 6.28, "asymmetry": 0.86, "Vzz_axis": "along b", "contact_hyperfine_field_T": null}}}, "ground_state": {"method": "r²SCAN", "program": "dft", "energy_above_hull_meV_per_atom": 78, "magnetic_order": "ferromagnetic", "kind_of_order_is_decided_in_this_method": false}, "notes_on_the_results": {"notes": ["At Ru the calculation gives a contact hyperfine field of +5.5 T, counted as positive along the crystal's net spin moment.", "By Löwdin's projections, Ru's d orbitals hold 7.63 electrons, and dxy + dx²−y² − (dxz + dyz)/2 − dz² is −0.05, with z along the axis of Vzz. These counts move charge from anions to cations, so they compare only between sites with like neighbours, and to about 0.03 electron. A positive imbalance makes Vzz more positive, but uneven p orbitals, which aren't counted, often outweigh it.", "The remaining notes are on the crystal's structure and ground state.", "DFT often gives a metal weak moments that the real one lacks, so this one's may not be real."]}, "run_times": {"this_property": ["r²SCAN single point with electric field gradients, 2 runs (10 atoms, spin-polarised): 4.0 min (756 k-points) and 4.9 min (1,440 k-points) on 16 vCPUs (Intel Xeon).", "r²SCAN single point (10 atoms, 360 k-points, spin-polarised): 63 s on 16 vCPUs (AMD EPYC).", "Together these used 2.6 vCPU-hours."]}}